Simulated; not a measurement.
{"formula": "Ba2CaF6", "space_group": "Immm", "property": "point defect", "of": {"defect": "interstitial F"}, "method": {"name": "r²SCAN supercell at one k-point, searched from several starting structures in PBEsol, corrected for its size, and set against HSE06's band edges", "program": "VASP 6.6.1, with our DFT code for the band edges and the permittivity, and pydefect 0.10.1 for the correction"}, "notes": ["Charges from +1 to −1 were calculated, in a supercell of 72 atoms whose images lie 10.3 Å apart. There, at one mean-value k-point, away from Γ, VASP relaxed eleven defect structures with PBEsol, and then, with r²SCAN, the best at each charge that the defect held. A relaxation stops, often at its first step in the second functional, once it is predicted to gain under 4 meV more in the first or 8 meV in the second, and that gain is counted. One that runs out of steps may have up to 50 meV left. The size correction (after Kumagai and Oba) uses a static permittivity of 7.6 to 11.1 by axis.", "The remaining notes are on the crystal's structure and ground state.", "The gap of a halide in r²SCAN is typically 25 to 35% too narrow, by our tests."], "caution": "Some of these results are doubtful; see the notes after them.", "values": {"host_band_gap_eV": 8.66, "stable_charges": null, "transition_levels": [{"charges": "+1/0", "above_valence_band_eV": null, "below_conduction_band_eV": null}, {"charges": "0/-1", "above_valence_band_eV": null, "below_conduction_band_eV": null}], "formation_energy_with_fermi_level_at_valence_band_top_eV": {"+1": 0.46, "0": null, "-1": 2.89}, "formation_energy_with_fermi_level_in_mid_gap_eV": -1.44, "growth_for_these_energies": {"favours_the_defect": "most", "chemical_potentials_from_elements_at_0_K_eV": {"F": -1.09}, "in_equilibrium_with": ["the phases into which the crystal would decompose, in its place", "F₂ gas at 1000 K and 1 bar"]}, "opposite_growth": {"chemical_potentials_from_elements_at_0_K_eV": {"F": -6.28}, "in_equilibrium_with": ["the phases into which the crystal would decompose, in its place", "elemental Ba", "solid BaF₂ from the Materials Project"], "adds_to_formation_energy_eV": 5.19}, "unpaired_electrons": {"+1": 0, "0": 1, "-1": 0}}, "structure": {"cell": {"a": 4.219, "b": 5.993, "c": 12.493}, "sites": [["Ba", "4i", 0, 0, 0.3368], ["Ca", "2a", 0, 0, 0], ["F", "4h", 0, 0.278, 0.5], ["F", "8l", 0, 0.2347, 0.1536]], "relaxed_in": "r²SCAN", "starting_structure": "a calculated one from the Alexandria database"}, "ground_state": {"method": "r²SCAN", "program": "our DFT code", "energy_above_hull_meV_per_atom": 43, "magnetic_order": "none"}, "notes_on_the_results": {"notes": ["Aligned by the mean electrostatic potential, HSE06's valence-band top lies 1.02 eV below r²SCAN's, and its conduction-band bottom 0.39 eV above r²SCAN's, whose gap is 7.25 eV with the supercell's settings. Unless it is said below, a deep level stays put while those edges move, so its depth changes by that edge's shift.", "At a charge of −1, it has 8 F at 2.68 to 2.82 Å, 4 Ba at 2.79 Å and 2 Ca at 2.90 Å. At a charge of 0, with one unpaired electron and 44% of the atoms' spin on one F, it has 8 F at 2.61 to 2.76 Å, 4 Ba at 2.88 Å and 2 Ca at 3.00 Å. At a charge of +1, it has 2 F at 1.69 Å.", "These energies put the crystal 43 meV per atom above its competing phases of other formulas, so it is taken as level with them, which narrows the chemical potentials' range or fixes them. From its element at 0 K, whatever else that would form, it costs 1.09 eV less.", "The following capture's numbers are only for information, and aren't settled, since the energy of one of its two charges isn't. At a charge of 0 the defect can capture an electron from the conduction-band bottom, which frees 7.03 eV. The atoms then move, by 2.6 amu^½ Å in mass-weighted distance, and give 1.08 eV to phonons, so the emission peaks at 5.94 eV. Of that relaxation, 0.56 eV is the correction for the cell's size, mostly for the ions' polarisation beyond it. The motion and its forces are only those within the cell. By the forces that set off that motion, the phonons' mean energy is 36 meV. That makes the band 0.47 eV wide at half its height in the cold, and 0.60 eV at 300 K. The classical barrier to capture and the Huang–Rhys factor are too sensitive to the small forces that were left on the initial structure to be given. Any error in HSE06's gap passes into these energies. Stiff modes rule the phonons' mean energy, so a Huang–Rhys factor made from it would be a lower bound. The electron is taken from its band's edge, though by this method it first traps itself in this crystal, by perhaps 0.68 eV, which would lower the zero-phonon line by as much. In our tests in GaN, this method's emission peaks were 0.15 to 0.9 eV too low.", "This method gives each carrier all of its band edge's move from r²SCAN to HSE06, or none of it, though a carrier may really take a part. Carriers that several atoms near the defect share are given none, which may leave the calculated state too low at a charge of +1 and 0. So the energy at a charge of 0 turns on that, and isn't settled. That leaves the list of stable charges and the levels (+1/0) and (0/−1) unsettled.", "These numbers aren't settled, and are only for information. The charges that came out stable are +1, 0 and −1. With the Fermi level at the valence-band top, the formation energy came out at 1.26 eV at a charge of 0. Counted from the valence-band top, the runs put the level (+1/0) at 0.79 eV and the level (0/−1) at 1.63 eV.", "F₂ is taken as no richer than at 1000 K and 1 bar, and all else is at 0 K. With the Fermi level less than 5.77 eV below the conduction-band bottom its energy is below zero, so it would form until it had pushed the Fermi level back.", "By this method, the last hole at a charge of +1 is bound hardly more deeply, if at all, than one that traps itself in the perfect crystal, which gains 2.13 eV with its self-interaction avoided. So it may belong or pass to the host, and that charge may not be stable. Each charge's spin was chosen at a k-point that splits degenerate levels, and in PBEsol unless another came close there, so a higher one may be the true one. Only its likeliest places were calculated, so a lower one may have been missed. Only the nearest neighbours are listed, so longer bonds may be left out. HSE06 often makes so wide a gap too narrow, by a few tenths of an eV or, in the widest, by over 2 eV, so levels may lie further from one edge or both than is given, and one just inside the true gap may be missed. The edges' error also passes into the formation energies of charged states, and of those with a shallow or localised carrier."], "on_the_method": {"known_error": "This sort of defect wasn't checked systematically, but donors' levels deeper than 0.1 eV were 0.4 eV from measured ones on average, and anion vacancies' 0.6 eV; formation energies were 0.5 eV off for Schottky and Frenkel pairs, nearly all in halides, and a like calculation of neutral oxygen vacancies was 0.8 eV off."}}, "run_times": {"this_property": ["Our DFT code, r²SCAN single point (9 atoms, 64 k-points): 6 s on 4 vCPUs (Intel Xeon).", "Our DFT code, HSE06 single point with band energies (9 atoms, 48 k-points, bands at 5 k-points): 29 s on 16 vCPUs (AMD EPYC).", "Our DFT code, r²SCAN single point with band energies (9 atoms, 135 k-points, bands at 4 k-points): 9 s on 4 vCPUs (Intel Xeon).", "Our DFT code, r²SCAN DFPT Γ-point phonons, permittivity and Born charges with their ground state (9 atoms, 64 k-points, further k-points of its own for the field's response): 17 s on 16 vCPUs (AMD EPYC).", "pydefect, finite-size charge corrections, 13 runs: 2 to 3 s each on 4 vCPUs, summing to 31 s.", "Its runs, timed or not, include those on the perfect crystal, and any on an element, but not those behind its hull of competing phases."]}}